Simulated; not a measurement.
{"formula": "Li3BS3", "space_group": "Pnma", "property": "point defect", "of": {"defect": "interstitial Li"}, "method": {"name": "r²SCAN supercell at one k-point, searched from several starting structures in PBEsol, corrected for its size, and set against HSE06's band edges", "program": "VASP 6.6.1, with our DFT code for the band edges and the permittivity, and pydefect 0.10.1 for the correction"}, "notes": ["Charges from +1 to −1 were calculated, in a supercell of 56 atoms whose images lie 10.2 Å apart. There, at one mean-value k-point, away from Γ, VASP relaxed seven defect structures with PBEsol, and then, with r²SCAN, the best at each charge that the defect held. A relaxation stops, often at its first step in the second functional, once it is predicted to gain under 4 meV more in the first or 8 meV in the second, and that gain is counted. One that runs out of steps may have up to 50 meV left. The size correction (after Kumagai and Oba) uses a static permittivity of 5.4 to 7.3 by axis.", "Only its likeliest places were calculated, so a lower one may have been missed. Only the nearest neighbours are listed, so longer bonds may be left out. HSE06 often makes so wide a gap too narrow, by a few tenths of an eV or, in the widest, by over 2 eV, so levels may lie further from one edge or both than is given, and one just inside the true gap may be missed. The edges' error also passes into the formation energies of charged states, and of those with a shallow or localised carrier.", "The remaining notes are on the crystal's structure and ground state.", "The gap in r²SCAN is typically 20 to 30% too narrow, by our tests."], "caution": "Some of these results are doubtful; see the notes after them.", "structure": {"cell": {"a": 8.117, "b": 10.099, "c": 6.164}, "sites": [["Li", "4c", 0.0045, 0.25, 0.0479], ["Li", "8d", 0.17, 0.5095, 0.6039], ["B", "4c", 0.3809, 0.25, 0.8824], ["S", "4c", 0.2976, 0.25, 0.1584], ["S", "8d", 0.078, 0.5939, 0.2417]], "relaxed_in": "r²SCAN", "starting_structure": "a measured one from the Crystallography Open Database"}, "values": {"host_band_gap_eV": 4.13, "stable_charges": [1, 0], "further_charges_may_be_stable": true, "transition_levels": [{"charges": "+1/0", "above_valence_band_eV": null, "below_conduction_band_eV": null}], "formation_energy_with_fermi_level_at_valence_band_top_eV": {"+1": -1.09, "0": null, "-1": 5.88}, "formation_energy_with_fermi_level_in_mid_gap_eV": 0.97, "growth_for_these_energies": {"favours_the_defect": "most", "chemical_potentials_from_elements_at_0_K_eV": {"Li": -1.87}, "in_equilibrium_with": ["solid Li₂S from the Materials Project", "solid Li₄B₉S₉ (structure by analogy)"]}, "opposite_growth": {"chemical_potentials_from_elements_at_0_K_eV": {"Li": -2.29}, "in_equilibrium_with": ["elemental S", "solid Li₅B₇S₁₃ from the Materials Project"], "adds_to_formation_energy_eV": 0.41}, "unpaired_electrons": {"+1": 0, "0": 1}}, "ground_state": {"method": "r²SCAN", "program": "our DFT code", "energy_above_hull_meV_per_atom": 0, "magnetic_order": "none"}, "notes_on_the_results": {"notes": ["Aligned by the mean electrostatic potential, HSE06's valence-band top lies 0.46 eV below r²SCAN's, and its conduction-band bottom 0.18 eV above r²SCAN's, whose gap is 3.49 eV with the supercell's settings. Unless it is said below, a deep level stays put while those edges move, so its depth changes by that edge's shift.", "It isn't known whether the defect can turn negative.", "At a charge of +1, it has 4 S at 2.41 to 2.51 Å and 3 Li at 2.82 to 2.92 Å, and one Li atom has moved 1.4 Å away from it. At a charge of 0 the defect has the localised electron. 45% of its orbital is on one B, with 35% in all on three S and 7% on one Li nearby. The B's 3 bonds to S, of 1.83 Å, lengthen by 0.07 Å. The B moves 0.36 Å out of the plane of those three.", "At a charge of −1 it or the atoms near it can rearrange, but the best such structure that was found misses being stable by 0.01 eV where it comes nearest: it has 4 S at 2.31 to 2.49 Å, 2 B at 2.55 to 2.71 Å and 1 Li at 2.59 Å, and 2 B atoms have moved 1.2 to 1.3 Å off their sites.", "From its element at 0 K, whatever else that would form, it costs 1.87 eV less.", "The following capture's numbers are only for information, and aren't settled, since the energy of one of its two charges isn't. At a charge of 0 the defect can capture a hole from the valence-band top, which frees 2.83 eV. The atoms then move, by 1.9 amu^½ Å in mass-weighted distance, and give 1.16 eV to phonons, so the emission peaks at 1.68 eV. Of that relaxation, 0.22 eV is the correction for the cell's size, mostly for the ions' polarisation beyond it. The motion and its forces are only those within the cell. By the forces that set off that motion, the phonons' mean energy is 62 meV, and so the Huang–Rhys factor is 19. That makes the band 0.63 eV wide at half its height in the cold, and 0.69 eV at 300 K. The two states' parabolas cross 0.61 eV up, which is the classical barrier to capture without light. Any error in HSE06's gap passes into these energies.", "At a charge of 0 the electron is loosely trapped. In our tests such ones came out up to 1.1 eV deeper than in HSE06, so that charge's energy and levels aren't settled.", "These numbers aren't settled, and are only for information. With the Fermi level at the valence-band top, the formation energy came out at 1.74 eV at a charge of 0. A localised carrier's energy is from an orbital of the distorted cell without it, and moves with its band edge from r²SCAN to HSE06. Counted from the valence-band top, the runs put the level (+1/0) at 2.83 eV.", "With the Fermi level less than 1.09 eV above the valence-band top its energy is below zero, so it would form until it had pushed the Fermi level back.", "The remaining notes are on the crystal's structure and ground state.", "Only estimates put some other structures of this formula higher, so one may still be lower. They rest partly on a stored DFT result in ABINIT's r²SCAN, shifted by a fit to the scale of our DFT code's r²SCAN, and partly on a structure that a learned potential relaxed, and DFT didn't."], "on_the_method": {"known_error": "This sort of defect wasn't checked systematically, but donors' levels deeper than 0.1 eV were 0.4 eV from measured ones on average, and anion vacancies' 0.6 eV; formation energies were 0.5 eV off for Schottky and Frenkel pairs, nearly all in halides, and a like calculation of neutral oxygen vacancies was 0.8 eV off."}}, "run_times": {"this_property": ["Our DFT code, r²SCAN single point (28 atoms, 24 k-points): 9 s on 4 vCPUs (AMD EPYC).", "Our DFT code, HSE06 single point with band energies (28 atoms, 12 k-points, bands at 4 k-points): 93 s on 16 vCPUs (AMD EPYC).", "Our DFT code, r²SCAN single point with band energies (28 atoms, 54 k-points, bands at 4 k-points): 5 s on 16 vCPUs (AMD EPYC).", "Our DFT code, r²SCAN DFPT Γ-point phonons, permittivity and Born charges with their ground state (28 atoms, 24 k-points, further k-points of its own for the field's response): 48 s on 16 vCPUs (AMD EPYC).", "pydefect, finite-size charge corrections, 13 runs: 2 to 8 s each on 4 vCPUs (AMD EPYC), summing to 52 s.", "Its runs, timed or not, include those on the perfect crystal, and any on an element, but not those behind its hull of competing phases."]}}